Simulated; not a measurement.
{"formula": "Sr9Ni7O21", "space_group": "R-3c", "property": "electronic permittivity and Born charges", "method": {"name": "HSE06 perturbation theory, with the ions held, on the structure from r²SCAN+U (U = 2.4 eV on Ni), in its magnetic order", "program": "dft", "known_error": "In our tests of HSE06 on 15 magnetic insulators, beside four in which it gave no value or didn't finish, the electronic permittivity was typically 6% from the measured one, and no crystal's mean error was much over 10%, except in two compounds of Eu, whose values were 20 and 51% too high."}, "notes": ["The indices and the reflectance, at normal incidence, hold well below the gap and above the vibrations, and the polarisability is by Clausius and Mossotti's relation. A single permittivity is a mean over directions, and the single index and the reflectance follow from the mean electronic permittivity. The principal indices are listed lowest first, and the birefringence is their spread.", "Tensors have x along a and y in the plane of a and b, and a Born tensor is that of the atom at its site's listed position, with a row for each direction of the field. An element's sites are numbered in the structure's order.", "The structure's stability wasn't tested in HSE06.", "The remaining notes are on the crystal's structure and ground state.", "In our tests on oxides of divalent Mn or Ni, the gap in r²SCAN with a U was mostly too narrow, by up to 1.8 eV.", "r²SCAN+U can choose the wrong magnetic order, or give one to a crystal that really has none."], "caution": "The crystal's structure or ground state is in some doubt; see the notes after the results.", "values": {"electronic_permittivity": 4.72, "refractive_index": 2.17, "principal_refractive_indices": [2.047, 2.047, 2.405], "birefringence": 0.358, "reflectance_below_the_gap": 0.137, "electronic_polarisability_Å3_per_formula_unit": 61.3, "electronic_permittivity_tensor": [[4.19, 0, 0], [0, 4.19, 0], [0, 0, 5.78]], "born_charges_e": [{"site": "Sr1", "mean": 2.63, "tensor": [[2.9, 0, 0], [0, 2.95, 0.49], [0, 0.62, 2.06]]}, {"site": "Sr2", "mean": 2.81, "tensor": [[2.99, 0.14, 0.24], [0.08, 2.89, 0.26], [0.39, 0.31, 2.56]]}, {"site": "Ni1", "mean": 2.43, "tensor": [[1.43, 0.12, 0], [-0.12, 1.43, 0], [0, 0, 4.45]]}, {"site": "Ni2", "mean": 2.44, "tensor": [[1.6, 0.03, 0], [-0.03, 1.6, 0], [0, 0, 4.13]]}, {"site": "Ni3", "mean": 2.27, "tensor": [[1.14, 0, 0], [0, 1.14, 0], [0, 0, 4.53]]}, {"site": "Ni4", "mean": 2.39, "tensor": [[1.63, 0.03, 0], [-0.03, 1.63, 0], [0, 0, 3.9]]}, {"site": "O1", "mean": -1.96, "tensor": [[-2.51, 0, 0], [0, -0.97, -0.01], [0, -0.12, -2.4]]}, {"site": "O2", "mean": -1.88, "tensor": [[-1.27, 0.33, -0.22], [0.38, -2.09, 0.34], [-0.42, 0.61, -2.29]]}, {"site": "O3", "mean": -2.05, "tensor": [[-1.65, 0.51, 0.18], [0.4, -2.01, -0.34], [0.4, -0.62, -2.48]]}, {"site": "O4", "mean": -1.99, "tensor": [[-1.28, 0.63, 0], [0.48, -2.15, 0.09], [0.15, -0.18, -2.53]]}]}, "structure": {"cell": {"a": 9.486, "c": 35.733}, "sites": [["Sr", "18e", 0.3255, 0, 0.25], ["Sr", "36f", 0.0033, 0.3582, 0.3618], ["Ni", "6b", 0, 0, 0], ["Ni", "12c", 0, 0, 0.0683], ["Ni", "12c", 0, 0, 0.1407], ["Ni", "12c", 0, 0, 0.2152], ["O", "18e", 0.8504, 0, 0.25], ["O", "36f", 0.0251, 0.1655, 0.4015], ["O", "36f", 0.0007, 0.1599, 0.3152], ["O", "36f", 0.0191, 0.162, 0.5326]], "relaxed_in": "r²SCAN+U (U = 2.4 eV on Ni)", "starting_structure": "a calculated one from the Materials Project"}, "ground_state": {"method": "r²SCAN+U", "program": "dft", "energy_above_hull_meV_per_atom": 3, "magnetic_order": "antiferromagnetic", "kind_of_order_is_decided_in_this_method": false}, "notes_on_the_results": {"notes": ["The remaining notes are on the crystal's structure and ground state.", "The magnetic order is undecided, since the lowest states are too close to rank with confidence."]}, "run_times": {"this_property": ["HSE06 single point (74 atoms, 2×2×2 k-mesh, spin-polarised): 5.5 min on 16 vCPUs (Intel Xeon).", "HSE06 DFPT permittivity and Born charges with their ground state (74 atoms, 2×2×2 k-mesh, further k-points of its own for the field's response, spin-polarised): 36 min on 32 vCPUs (Intel Xeon).", "Together these used 21 vCPU-hours."]}}